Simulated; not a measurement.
{"formula": "Ac3Ni2AlO9", "space_group": "P-3m1", "property": "magnetic ground state among collinear orders", "method": {"name": "r²SCAN+U (U = 2.4 eV on Ni)", "program": "dft", "known_error": "On oxides and halides with a U in our tests, it told rightly whether a magnet has a net moment or is an antiferromagnet in 158 of 184, missed measured ordered moments by 0.3 μB on average, and gave an order to 10 of 11 that really have none."}, "notes": ["The moments are spins alone, and a site's is that within a sphere whose radius is about 0.4 of its atom's shortest bond.", "A label such as O1 counts that element's sites, in the structure's order.", "The values with spin–orbit coupling rest on a further run, with no atom moved and the spins started along c. All the others leave it out.", "The polarisation is averaged over about 0.1 eV."], "caution": "Some of these results are doubtful; see the notes after them.", "values": {"magnetic_order": "ferromagnetic", "kind_of_order_is_decided_in_this_method": true, "net_moment_μB_per_formula_unit": 2.0, "magnetisation_T": 0.13, "site_moments_μB": {"Ni": 1.22, "O1": -0.15}, "spin_polarisation_at_fermi_level_percent": 100, "whole_band_gap_of_the_insulating_spin_eV": 2.71, "with_spin_orbit": {"sizes_of_spin_moments_μB": {"Ni": 1.22}, "net_spin_moment_μB_per_formula_unit": 2.0}, "without_it_on_the_same_k_points": {"sizes_of_spin_moments_μB": {"Ni": 1.22}, "net_spin_moment_μB_per_formula_unit": 2.0}, "list_of_orders": [{"order": "parallel spins", "energy_meV_per_magnetic_atom": 0}, {"order": "spins opposed in none of the Ni–Ni pairs at 3.92 Å and all at 5.46 Å", "energy_meV_per_magnetic_atom": 12.8}, {"order": "spins opposed in 1/6 of the Ni–Ni pairs at 3.92 Å and 1/3 at 5.46 Å", "energy_meV_per_magnetic_atom": 58}, {"order": "spins opposed in 1/3 of the Ni–Ni pairs at 3.92 Å and 1/3 at 5.46 Å", "energy_meV_per_magnetic_atom": 103}, {"order": "spins opposed in all of the Ni–Ni pairs at 3.92 Å and all at 5.46 Å", "energy_meV_per_magnetic_atom": 424}]}, "structure": {"cell": {"a": 5.507, "c": 6.735}, "sites": [["Ni", "2d", "1/3", "2/3", 0.3294], ["Al", "1a", 0, 0, 0], ["Ac", "1b", 0, 0, 0.5], ["Ac", "2d", "1/3", "2/3", 0.8333], ["O", "3f", 0.5, 0, 0.5], ["O", "6i", 0.1635, 0.8365, 0.1631]], "relaxed_in": "r²SCAN+U (U = 2.4 eV on Ni)", "starting_structure": "a calculated one from the Alexandria database"}, "ground_state": {"method": "r²SCAN+U", "program": "dft", "energy_above_hull_meV_per_atom": 16}, "notes_on_the_results": {"notes": ["By their coarse meshes of k-points, the list's energies can be several meV off.", "The pairs that O bridges at over 140° are Ni–O–Ni at 3.92 Å (180°).", "This is the lowest state found from ten collinear starts. The list's distances and energies, per Ni, are from rougher runs with fewer k-points, on the structure relaxed from parallel spins. With the full k-points, and relaxed only where that promised a gain, the best other state lies 13.7 meV per Ni higher. The list leaves out further states, from +108 up.", "The Ni ions lie on a symmetry axis and, by a rough count from the net moment, may have their d level partly filled, and no run started from a Jahn–Teller distortion that alternates from ion to ion. So r²SCAN+U could have missed a gap that needs such a distortion, or an order of the orbitals or charges.", "The electrons with a U may settle in several states, and this is the lowest that a search found in this cell.", "The ground state's Fermi level lies about 1.3 eV below a gap of about 0.8 eV, with 2 holes between them for every 15 atoms. It is a half-metal, with its gap in the minority spin.", "The crystal comes out as a metal with its U, which suits insulators: a U favours moments, and an order of charges or orbitals that would open a gap can be missed."]}}